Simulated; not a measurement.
{"material": "amorphous SiO₂/largely crystalline HfO₂ with an oxide layer of 75% Mg and 25% Ta", "family": "dipole layers between amorphous silica and largely crystalline hafnia", "design": {"dopant": "Mg", "codopant": "Ta", "share": 25}, "added_cations_1e14_per_cm2": {"Mg": 5.44, "Ta": 1.81}, "method": "Learned potentials made this structure. NEP89 quenched the two films, and PET-MAD relaxed them, and then, with every mass set to 25 u, melted the middle of the stack at 5000 K, held it at 3200 K for 4.5 ps, cooled it to 1400 K in 9 ps and then to 100 K, and relaxed it. r²SCAN at 500 eV (PAW, Γ point, dipole correction) then relaxed it for up to 12 steps, towards 0.12 eV/Å. Atoms tagged 0 stayed where the potentials put them, and those tagged 2 moved as one body. The undoped stacks' and crystalline oxides' values were calculated beforehand in the DFT code, with the same PAW files. A threshold shift is the vacuum step of a blank, which is the same stack with a layer of HfO₂, less this stack's.", "check_against_measurements": "This method missed its check: for six elements, differences between mean shifts were 0.32 V off, where 0.25 was allowed and predicting no change gives 0.44. That supports a large change's direction, and not its size. The other quantities are unchecked.", "limits": "There is no silicon channel, gate metal or fixed charge, and the layer was put at the interface by hand. The potentials have no explicit long-range electrostatics. PET-MAD's energies favour large dipoles more than r²SCAN's do, so it probably exaggerates differences between layers. The slab's free faces can set its gap. The melt's height is fixed by an assumed volume for each oxide, which the added thickness mostly repeats.", "note": "This is one small glass. Its step scatters from glass to glass by 0.6 to 1.2 V, depending on the layer, so only the mean of many is a prediction. A state's shares are as the DFT code divides it among the atoms, and another division would give other shares.", "zero_of_the_shifts": "The blank only adds HfO₂ to HfO₂, which should shift nothing, yet its vacuum step lies 0.26 ± 0.05 V from that of the stack with no layer, for an unknown cause. So the zero of these shifts is unsure by about that much, and those from the blank were mostly more negative than the measured ones.", "threshold_shift_of_all_cells_V": {"mean": -0.267, "standard_error": 0.081, "cells": 128, "mean_from_the_stack_with_no_layer": -0.003}, "r2SCAN": {"vacuum_step_hafnia_less_silica_eV": -1.485, "slab_gap_eV": 3.54, "highest_filled_state_shares": {"O": 0.95, "Si": 0.04, "Hf": 0.0, "Mg": 0.02, "Ta": 0.0}, "lowest_empty_state_shares": {"O": 0.36, "Si": 0.0, "Hf": 0.18, "Mg": 0.02, "Ta": 0.44}, "threshold_shift_V": 0.689, "largest_force_left_eV_per_angstrom": 0.11, "dopants": {"Mg": {"effective_coordination_number": 3.72, "oxygen_bond_angstrom": 1.983, "share_of_its_oxygens_on_Si": 0.6, "share_of_its_oxygens_on_Hf": 0.35}, "Ta": {"effective_coordination_number": 4.99, "oxygen_bond_angstrom": 1.961, "share_of_its_oxygens_on_Si": 0.27, "share_of_its_oxygens_on_Hf": 0.64}}, "Si_O_Si_bridges": 41, "oxygens_on_one_Si": 14, "O_O_bonds": 0}, "structure_from_the_learned_potentials": {"cell_angstrom": [10.5, 10.5, 28.0], "elements": "O Si O O Si O O O Si O O O Si Si O O Si O O Si Si Si O O O O O O O Si Si O O Si O Si Si O Si O O O O O O O Si O O Si O Si O Si O Si O O O Si O O O Si O O Si Si O O O O O O Hf O O Hf O Hf O Hf O O Hf O O O O O O Hf O O Hf Hf O O Hf O Hf O O O O O O Hf Hf Hf O Hf O Hf Hf O Hf O O O O Hf O O O Hf Hf O O Hf O O O Hf O O Hf O O O Hf O O O O O O Mg Mg Ta O O O O Ta O Mg Mg Mg O O O Mg", "tags": "1110100111100111100000000110110111001101000010001111101001101001000010112221222212112121221121211111221121111122211211221122122112221211122212211111111111111111111", "positions_angstrom": [[7.759, 4.375, 17.269], [5.635, 4.842, 13.407], [5.816, 5.927, 9.107], [5.727, 4.44, 7.122], [3.223, 8.986, 13.001], [9.86, 3.636, 5.722], [4.069, 10.345, 7.461], [7.642, 7.722, 10.296], [0.507, 3.535, 10.658], [7.091, 4.02, 9.572], [2.518, 7.624, 12.398], [3.89, 1.062, 5.118], [5.192, 7.603, 5.906], [6.24, 1.096, 10.551], [1.07, 4.478, 9.434], [3.131, 6.126, 9.25], [1.502, 5.965, 9.076], [2.062, 2.992, 5.471], [9.553, 6.292, 5.88], [6.739, 4.906, 8.279], [4.602, 10.347, 5.915], [10.162, 10.208, 6.348], [0.714, 2.523, 7.658], [4.682, 3.587, 5.034], [3.867, 2.398, 7.377], [7.001, 8.874, 14.29], [2.693, 1.561, 12.62], [0.279, 1.008, 5.551], [8.836, 2.213, 8.756], [6.72, 8.83, 9.517], [3.622, 2.554, 5.757], [0.901, 7.006, 10.217], [5.069, 1.437, 11.601], [6.996, 7.275, 14.308], [6.201, 0.14, 6.083], [4.479, 6.776, 8.75], [9.85, 6.696, 14.015], [0.497, 1.931, 10.129], [4.22, 1.172, 8.403], [1.276, 3.876, 11.958], [7.399, 4.626, 5.146], [4.439, 8.884, 5.208], [8.222, 4.952, 7.593], [5.248, 6.187, 5.111], [5.713, 1.407, 9.02], [1.017, 6.368, 7.587], [5.783, 4.693, 5.529], [9.318, 7.638, 8.216], [0.064, 8.808, 11.717], [1.021, 7.488, 11.8], [3.265, 1.12, 9.758], [3.539, 0.898, 11.4], [7.543, 1.927, 10.994], [8.778, 4.847, 6.046], [6.618, 10.038, 10.586], [7.301, 9.563, 6.586], [8.658, 9.953, 5.807], [0.252, 6.397, 12.707], [3.516, 9.798, 11.621], [10.303, 7.266, 6.971], [4.194, 4.265, 13.877], [10.142, 0.188, 7.902], [4.367, 7.405, 7.276], [8.252, 3.006, 10.041], [7.586, 9.566, 8.188], [0.325, 8.695, 6.318], [10.347, 1.604, 8.669], [0.586, 2.57, 6.043], [9.39, 3.874, 10.782], [6.732, 8.081, 6.183], [10.328, 5.838, 15.277], [5.187, 8.179, 9.431], [8.71, 9.445, 20.952], [5.211, 6.722, 21.151], [1.711, 8.196, 22.537], [1.765, 5.061, 17.288], [3.452, 1.8, 22.96], [10.457, 0.36, 21.43], [5.204, 4.193, 20.954], [10.457, 5.609, 21.437], [7.108, 1.08, 15.072], [5.213, 8.195, 22.541], [3.788, 2.899, 18.766], [10.094, 8.219, 14.654], [6.958, 0.358, 21.438], [1.966, 7.431, 16.165], [6.956, 1.798, 22.966], [6.742, 0.176, 19.338], [10.461, 9.491, 22.904], [1.708, 6.722, 21.149], [0.809, 8.259, 18.307], [8.469, 3.529, 18.933], [1.707, 1.472, 21.145], [0.234, 0.793, 14.705], [8.705, 2.945, 22.542], [1.916, 9.836, 18.639], [2.11, 2.874, 15.033], [7.093, 6.842, 15.844], [5.253, 1.464, 18.451], [0.064, 0.165, 19.306], [1.705, 2.944, 22.538], [6.964, 9.492, 22.914], [3.71, 0.234, 19.284], [9.575, 9.667, 16.952], [3.46, 7.052, 22.96], [4.432, 4.985, 16.852], [0.93, 2.489, 17.65], [5.189, 4.441, 18.684], [10.259, 1.212, 16.663], [7.474, 6.511, 17.688], [10.457, 1.797, 22.962], [3.458, 5.609, 21.436], [8.71, 6.722, 21.15], [5.727, 10.186, 15.144], [1.742, 3.844, 18.825], [8.707, 1.475, 21.148], [3.234, 6.511, 17.457], [10.321, 4.438, 19.221], [3.463, 9.494, 22.912], [10.462, 7.049, 22.965], [1.841, 0.23, 16.688], [8.657, 10.024, 18.75], [5.216, 9.442, 20.956], [5.208, 1.471, 21.152], [6.692, 4.09, 14.422], [8.712, 8.196, 22.538], [6.958, 5.607, 21.439], [7.042, 5.342, 19.38], [8.66, 1.576, 18.014], [3.458, 0.358, 21.435], [6.948, 4.24, 22.915], [1.714, 9.443, 20.951], [7.437, 8.371, 18.589], [5.205, 2.946, 22.54], [3.371, 8.345, 18.497], [5.433, 10.073, 17.184], [5.352, 8.852, 18.823], [8.699, 4.194, 20.957], [6.962, 7.048, 22.966], [1.705, 4.193, 20.955], [7.446, 2.913, 15.739], [10.45, 4.24, 22.911], [3.454, 4.243, 22.912], [6.522, 2.835, 19.22], [4.1, 1.008, 15.066], [5.75, 6.494, 13.628], [9.436, 6.735, 17.541], [4.153, 3.412, 15.661], [0.008, 9.754, 13.504], [0.141, 7.763, 16.593], [8.309, 6.664, 13.489], [5.37, 6.935, 18.107], [4.412, 8.991, 14.044], [3.403, 5.432, 19.3], [2.24, 0.936, 14.826], [9.484, 2.873, 15.779], [9.561, 8.126, 9.996], [2.641, 3.468, 13.106], [0.577, 4.121, 15.935], [5.613, 2.584, 16.81], [5.985, 4.671, 11.878], [1.99, 9.761, 13.776], [6.835, 6.074, 11.012]]}, "structure_after_r2SCAN": {"cell_angstrom": [10.5, 10.5, 28.0], "elements": "O Si O O Si O O O Si O O O Si Si O O Si O O Si Si Si O O O O O O O Si Si O O Si O Si Si O Si O O O O O O O Si O O Si O Si O Si O Si O O O Si O O O Si O O Si Si O O O O O O Hf O O Hf O Hf O Hf O O Hf O O O O O O Hf O O Hf Hf O O Hf O Hf O O O O O O Hf Hf Hf O Hf O Hf Hf O Hf O O O O Hf O O O Hf Hf O O Hf O O O Hf O O Hf O O O Hf O O O O O O Mg Mg Ta O O O O Ta O Mg Mg Mg O O O Mg", "tags": "1110100111100111100000000110110111001101000010001111101001101001000010112221222212112121221121211111221121111122211211221122122112221211122212211111111111111111111", "positions_angstrom": [[7.548, 4.232, 17.075], [5.471, 4.743, 13.218], [5.842, 5.957, 9.092], [5.727, 4.44, 7.122], [3.054, 8.904, 12.86], [9.86, 3.636, 5.722], [4.069, 10.345, 7.461], [7.617, 7.705, 10.276], [0.428, 3.54, 10.647], [7.019, 3.927, 9.506], [2.387, 7.498, 12.359], [3.89, 1.062, 5.118], [5.192, 7.603, 5.906], [6.193, 1.044, 10.587], [1.046, 4.473, 9.443], [3.135, 6.098, 9.233], [1.506, 5.946, 9.057], [2.062, 2.992, 5.471], [9.553, 6.292, 5.88], [6.739, 4.906, 8.279], [4.602, 10.347, 5.915], [10.162, 10.208, 6.348], [0.714, 2.523, 7.658], [4.682, 3.587, 5.034], [3.867, 2.398, 7.377], [6.837, 8.766, 14.206], [2.56, 1.463, 12.52], [0.279, 1.008, 5.551], [8.815, 2.153, 8.772], [6.705, 8.818, 9.509], [3.622, 2.554, 5.757], [0.881, 7.012, 10.136], [4.979, 1.262, 11.627], [6.798, 7.174, 14.136], [6.201, 0.14, 6.083], [4.479, 6.776, 8.75], [9.618, 6.601, 13.796], [0.48, 1.938, 10.132], [4.22, 1.172, 8.403], [1.137, 3.881, 11.979], [7.399, 4.626, 5.146], [4.439, 8.884, 5.208], [8.222, 4.952, 7.593], [5.248, 6.187, 5.111], [5.69, 1.371, 9.058], [1.017, 6.368, 7.587], [5.783, 4.693, 5.529], [9.318, 7.638, 8.216], [-0.01, 8.774, 11.632], [0.908, 7.426, 11.718], [3.214, 1.129, 9.711], [3.435, 0.804, 11.321], [7.473, 1.917, 11.027], [8.778, 4.847, 6.046], [6.641, 10.006, 10.605], [7.301, 9.563, 6.586], [8.658, 9.953, 5.807], [0.038, 6.326, 12.506], [3.303, 9.697, 11.462], [10.303, 7.266, 6.971], [4.086, 4.126, 13.772], [10.142, 0.188, 7.902], [4.367, 7.405, 7.276], [8.182, 2.961, 10.024], [7.586, 9.566, 8.188], [0.325, 8.695, 6.318], [10.347, 1.604, 8.669], [0.586, 2.57, 6.043], [9.312, 3.853, 10.75], [6.732, 8.081, 6.183], [10.052, 5.716, 15.053], [5.159, 8.191, 9.439], [8.476, 9.264, 20.73], [4.976, 6.541, 20.929], [1.477, 8.015, 22.315], [1.501, 4.949, 17.076], [3.218, 1.62, 22.739], [10.223, 0.179, 21.209], [4.97, 4.012, 20.733], [10.223, 5.428, 21.216], [6.919, 1.014, 14.818], [4.978, 8.014, 22.32], [3.558, 2.743, 18.501], [9.865, 8.107, 14.454], [6.724, 0.177, 21.216], [1.735, 7.303, 15.927], [6.722, 1.617, 22.744], [6.512, 0.015, 19.128], [10.226, 9.31, 22.682], [1.474, 6.541, 20.927], [0.616, 8.08, 18.096], [8.247, 3.36, 18.72], [1.473, 1.291, 20.923], [0.047, 0.71, 14.536], [8.47, 2.764, 22.32], [1.697, 9.668, 18.442], [1.923, 2.775, 14.887], [6.95, 6.624, 15.619], [5.046, 1.32, 18.236], [-0.169, -0.007, 19.086], [1.471, 2.763, 22.316], [6.73, 9.311, 22.692], [3.502, 0.07, 19.063], [9.365, 9.499, 16.745], [3.226, 6.871, 22.739], [4.182, 4.842, 16.647], [0.688, 2.359, 17.476], [4.959, 4.288, 18.456], [10.036, 1.08, 16.493], [7.259, 6.368, 17.491], [10.223, 1.616, 22.74], [3.224, 5.428, 21.214], [8.475, 6.541, 20.928], [5.556, 10.126, 14.961], [1.506, 3.728, 18.608], [8.473, 1.294, 20.927], [2.993, 6.382, 17.236], [10.091, 4.326, 19.03], [3.228, 9.313, 22.69], [10.228, 6.868, 22.743], [1.612, 0.099, 16.524], [8.424, 9.857, 18.541], [4.982, 9.262, 20.734], [4.974, 1.29, 20.93], [6.629, 4.052, 14.154], [8.477, 8.015, 22.317], [6.723, 5.426, 21.217], [6.805, 5.192, 19.16], [8.424, 1.406, 17.812], [3.223, 0.177, 21.213], [6.714, 4.059, 22.694], [1.48, 9.262, 20.729], [7.207, 8.221, 18.373], [4.97, 2.765, 22.318], [3.158, 8.199, 18.282], [5.25, 9.959, 16.973], [5.125, 8.709, 18.605], [8.465, 4.014, 20.736], [6.728, 6.867, 22.744], [1.471, 4.012, 20.733], [7.25, 2.84, 15.502], [10.216, 4.059, 22.69], [3.219, 4.062, 22.691], [6.311, 2.677, 19.022], [3.896, 0.932, 14.986], [5.558, 6.421, 13.41], [9.22, 6.588, 17.367], [3.913, 3.238, 15.527], [-0.184, 9.679, 13.373], [-0.095, 7.615, 16.391], [8.081, 6.6, 13.218], [5.149, 6.805, 17.845], [4.284, 8.947, 13.846], [3.171, 5.28, 19.08], [2.046, 0.835, 14.686], [9.274, 2.745, 15.603], [9.509, 8.16, 9.959], [2.538, 3.359, 13.003], [0.349, 4.009, 15.694], [5.449, 2.496, 16.623], [5.753, 4.626, 11.672], [1.828, 9.664, 13.655], [6.752, 6.143, 11.128]]}, "run_times": ["melt and quench of 2 cells with the learned potential PET-MAD, 64 runs (163 atoms): 2,509 to 5,820 s each on 4 vCPUs (AMD EPYC, Intel Xeon).", "r²SCAN relaxation, 128 runs (163 atoms): 96 to 949 s each on 16 vCPUs (AMD EPYC, Intel Xeon).", "HSE06 single point, 4 runs (163 atoms): 372 to 1,101 s each on 16 vCPUs (AMD EPYC, Intel Xeon)."]}